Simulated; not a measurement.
{"fragment": "chd", "formula": "C6H8", "covered_by": "(MeCp)*, 3 in the cell, or 1.9 a nm²", "abbreviations": {"MeCp": "methylcyclopentadienyl, C6H7", "chd": "1,3-cyclohexadiene, C6H8"}, "face": "Ru(0001)", "about": "Part of a network of reactions for the thermal atomic layer deposition of Ru on itself. The slab was cut from the crystal at rev-vdW-DF2's lattice (a = 2.711, c = 4.276 Å), and is 6.4 Å thick, with its lowest 50% of atoms held. In rev-vdW-DF2's tests of this slab with Cl, CO and an adatom, a finer k-mesh than the energies' moved an energy of adsorption by up to 0.01 eV (0.5%), a wider cell (where the site was the same) by 0.01 eV (0.6%), and more held layers by 0.07 eV (3.3%), where the percentages are of those energies' mean size.", "method": "Plane-wave PAW DFT in our DFT code. rev-vdW-DF2 made the structures and vibrations, from starts that learned potentials proposed, and r²SCAN+rVV10, optB88-vdW and RPBE are single points on those structures. optB88-vdW is close kin to rev-vdW-DF2, so their agreement shows little. RPBE has no dispersion, so it binds large fragments too weakly, to the slab and to each other. A star marks what is adsorbed. Energies are electronic, with no zero-point energy unless they say so. PET-MAD ran with D3 dispersion. The slab is Ru100, with its lowest 50 atoms held, in a cell of 1.59 nm² by 25 Å, with a dipole correction. Its k-mesh is 2×2 shifted for structures and 3×3 shifted for energies, which are extrapolated from a Gaussian smearing of 0.2 eV. Each energy had a search for lower electronic states. rev-vdW-DF2's also tested for a magnet, and the other methods have spin only where it found one. In a bond or a structure the slab's atoms are marked (s) and the layer's (l), and z is from the slab's highest atom under the layer alone. Atoms count as bonded within 1.22 times the sum of their covalent radii plus 0.1 Å, and hollows of different stacking aren't told apart. Wavenumbers are with the slab held still, so by the reduced mass the stretch of a bond to one of its atoms is too low, by up to about half where that atom is much the lighter. The layer is held still too, so the stretch of a heavy atom's bond to one of its light atoms can be several times too low. The layer's copies are spectators, and whatever the equation names is added to them. Every structure has that same count, which stay whole on the slab but are arranged anew, and its energy is taken against the layer alone, as its own search arranged it, which needn't be the lowest way. What is added can squeeze the spectators into the rest of a small cell, which can cost more than on a wide face at this coverage. Only a metal atom that is added, bare or in a complex, may bond to spectators, and not if one of its ligands is their like. Any other bond to one counts as another species, and so as another step. Whether such a layer would form, or last at a process's temperature, isn't tested here.", "the_layer_alone_in_rev-vdW-DF2": {"copies_by_their_bonds": {"C to 1 Ru (×5)": 2, "C to 1 Ru (×4); C to 2 Ru": 1}}, "known_errors": ["Against 9 binding energies of H, O and small molecules on Ru, Rh and Ir, derived from measurements, the mean absolute error was 0.33 eV (29% of the mean size) in rev-vdW-DF2, 0.49 (43%) in r²SCAN+rVV10, 0.33 (29%) in optB88-vdW and 0.29 (25%) in RPBE. In rev-vdW-DF2, all of them were too strong. RPBE's error is mostly that of NH₃ and two alkanes, which it binds too weakly or not at all. In rev-vdW-DF2, 7 differences between them of over 0.2 eV (0.61 on average) were 25% off, and 100% had the right sign. So rev-vdW-DF2 missed our pass mark (0.2 eV and 25%, with differences under 50% off and 85% right in sign). Trends between faces are barely tested. No measured case had a halogen, a precursor or a large ligand, or was on Mo or a compound.", "That check is of clean faces. Among spectators only two values were checked, water's binding among O on Ru and CO's barrier to burning among O on Rh (with 0.44 of a layer, against the measured 0.5), and the mean absolute error was 0.18 eV (20% of the mean size) in rev-vdW-DF2, 0.33 (37%) in r²SCAN+rVV10, 0.18 (21%) in optB88-vdW and 0.27 (30%) in RPBE. These are too few for a pass.", "A lower arrangement may exist. A fragment that is no step's reactant has seldom had such a start.", "Of 161 random states and tops on covered faces, a search twice as long from another seed found one lower by over 0.1 eV for 29 (18%), by 1.12 eV at most, and only a higher one for 25. It found one for 1 of the 2 that had none.", "In 14 random cases with no spin in the narrower cells, VASP's r²SCAN+rVV10 gave the saddles' heights over their two ends within 0.008 eV of this program's on average (1.0% of their mean size), and 0.04 eV at worst."], "search": "The learned potential PET-MAD relaxed 73 starts, and then 32 changes to the lowest. Some were set aside, as it broke up (2 starts). Another learned potential relaxed the lowest again. DFT relaxed 4 of the proposed structures.", "reaction": "chd(g) → chd*", "its_energy_eV": {"covered": {"rev-vdW-DF2": -2.05, "r²SCAN+rVV10": -2.41, "optB88-vdW": -1.96, "RPBE": -0.04, "range": "2.37 eV, 147% of their mean size (0.45 eV without RPBE)", "signs": "agree"}, "clean": {"rev-vdW-DF2": -2.48, "r²SCAN+rVV10": -2.89, "optB88-vdW": -2.29, "RPBE": -0.72}}, "rise_from_the_clean_face_eV": {"rev-vdW-DF2": 0.42, "r²SCAN+rVV10": 0.48, "optB88-vdW": 0.32, "RPBE": 0.68, "range": "0.36 eV, 76% of their mean size (0.16 eV without RPBE)", "signs": "agree"}, "in_rev-vdW-DF2": {"bonded": "C to 2 Ru; C to 1 Ru (×3); H to 1 Ru", "bonded_on_the_clean_face": "C to 1 Ru (×3); C to 2 Ru; H to 1 Ru", "bonds_to_the_slab_Å": {"C1–Ru(s)": [2.39, 2.5], "C3–Ru(s)": [2.19], "C5–Ru(s)": [2.24], "H9–Ru(s)": [1.93], "C13–Ru(s)": [2.17]}, "own_bonds_Å": {"C1–C3": 1.46, "C3–C5": 1.43, "C5–C7": 1.52, "C7–H9": 1.15, "C7–C10": 1.53, "C1–C13": 1.45, "C10–C13": 1.51}, "bader_charge_e": -0.44, "bader_charges_e": {"C1": -0.17, "C3": -0.11, "C5": -0.13, "C7": 0.02, "C10": 0.06, "C13": -0.11}, "work_function_eV": {"the_layer_alone": 3.84, "with_it": 3.54}, "wavenumbers_cm-1": "87 108 124 206 248 285 379 407 503 522 550 708 737 760 813 833 851 883 917 974 980 1053 1084 1097 1137 1189 1235 1282 1310 1348 1361 1390 1409 1495 2394 2858 2862 2902 2922 2991 3016 3044", "to_the_nearest_spectators_Å": ["H4–H(l) 2.13", "H6–H(l) 2.29", "H6–H(l) 2.39"], "structure_Å": "C1 0.00 0.00 1.94; H2 -0.80 0.75 2.10; C3 -0.35 -1.40 2.09; H4 -1.36 -1.66 2.42; C5 0.68 -2.39 2.14; H6 0.37 -3.38 2.51; C7 2.09 -1.99 2.54; H8 2.42 -2.64 3.37; H9 2.91 -2.25 1.78; C10 2.24 -0.52 2.95; H11 1.96 -0.43 4.02; H12 3.30 -0.23 2.88; C13 1.37 0.43 2.16; H14 1.48 1.48 2.46; Ru(s) -1.35 0.38 -0.13; Ru(s) 1.33 0.37 -0.01; Ru(s) 0.01 -2.05 0.03; Ru(s) 2.71 -2.00 -0.12; H(l) -2.97 -0.26 2.49; H(l) 2.06 -4.89 2.27; H(l) -1.86 -4.27 2.47"}, "notes": ["Some of the clean face's values are from a cell of another width."], "run_times": ["a search for a fragment's layers with the learned potential PET-MAD (217 atoms): 6,153 s on 16 vCPUs (AMD EPYC).", "anneals by molecular dynamics, and relaxations with a learned potential, and not DFT (139 atoms): 61 s on one shared H100.", "relaxations with a learned potential, and not DFT, 2 runs (139 to 153 atoms): 2 s each on one shared H100.", "rev-vdW-DF2 relaxation of a slab in our DFT code, 8 runs (139 to 153 atoms): 289 to 749 s each on 16 vCPUs (AMD EPYC, Intel Xeon).", "rev-vdW-DF2 single point on a slab in our DFT code, with a search for lower electronic states, 4 runs (139 to 153 atoms): 61 to 1,385 s each on 16 vCPUs (AMD EPYC, Intel Xeon).", "a search for a fragment's poses with the learned potential PET-MAD (114 atoms): 1,292 s on 16 vCPUs (Intel Xeon).", "a search for a fragment's poses among spectators with the learned potential PET-MAD (153 atoms): 663 s on 16 vCPUs (AMD EPYC).", "r²SCAN+rVV10 single point on a slab in our DFT code, with a search for lower electronic states, 2 runs (139 to 153 atoms): 604 to 630 s each on 16 vCPUs (AMD EPYC, Intel Xeon).", "optB88-vdW single point on a slab in our DFT code, with a search for lower electronic states, 2 runs (139 to 153 atoms): 117 to 354 s each on 16 vCPUs (AMD EPYC, Intel Xeon).", "RPBE single point on a slab in our DFT code, with a search for lower electronic states, 2 runs (139 to 153 atoms): 131 to 368 s each on 16 vCPUs (AMD EPYC, Intel Xeon).", "rev-vdW-DF2 force constants of an adsorbate by finite differences in our DFT code, 3 runs (153 atoms): 1,392 to 2,185 s each on 16 vCPUs (Intel Xeon)."]}